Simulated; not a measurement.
{"title": "A matched pair for the selective deposition of HfO₂: HfCp(NMe₂)₃, with triazole as the inhibitor, on Cu(111) and on HfO₂", "precursor": "HfCp(NMe₂)₃ [(cyclopentadienyl)tris(dimethylamido)hafnium]", "inhibitor": "triazole [1,2,4-triazole]", "co-reactant": "H₂O [water]", "series": ["Selective deposition: HfCp(NMe₂)₃ [(cyclopentadienyl)tris(dimethylamido)hafnium], after each inhibitor, on two surfaces. The first is bare Cu(111), and the second is amorphous HfO₂ with 6.7 OH per nm²"], "method": "Plane-wave PAW DFT, on periodic slabs. Learned potentials quenched any glass and proposed the poses and paths, and r²SCAN+rVV10 refined the lowest, so it gives the structures, bond lengths and charges. The other functionals' energies are single points on those structures, with hybrids only where the slab has a gap. A lower pose or path may exist, and only a few sorts of first reaction were searched. On a layer those were up to three sorts at what is left of the surface, and one attack on the inhibitor.", "known_errors": "Such calculations failed our test of whether they predict a measured selectivity. A kinetic rule, which we fixed beforehand, turned their energies into a call of growth on one surface, on the other, or with no selectivity. It was right for 22 of 50 published cases (44%), where always saying “no selectivity” is right for 25. Of the 25 selective cases it got 6 and had 3 backwards, and it called 9 of the other 25 selective. Where all the functionals agreed it was right for 19 of 38. On 24 further cases it got 11, as does that same guess. This tests the slabs, the energies and that rule together, and says nothing of any one energy's accuracy. The simpler comparisons of rates that are given here weren't tested themselves, and neither they nor the methods' agreement should be read as a forecast of whether or where a film grows. Each surface is one small, ideal patch, which is taken to stay as it is. A rate is that of the most reactive site that was found, however scarce, so a face with few such sites can seem as reactive as one with many. Steps, grain boundaries, dirt, later reactions, the precursor's decomposition in the gas and the growth of nuclei are left out, so a ratio of first steps' rates isn't a film's selectivity. This method's transition states missed our check against measurements: r²SCAN+rVV10 put 18 of 19, mostly of small molecules on silicon and metals, lower against the gas than experiments do, and was off by 0.38 eV on average (76% of their mean size, or 3.7 decades in a rate at 250 °C), and rev-vdW-DF2 by 0.30 eV (59%). A second check judged r²SCAN+rVV10's mean errors by pass marks that we fixed beforehand. Its measurements are mostly of small molecules, and its desorptions mostly of weakly bound ones, near 200 K. The 55 free-energy barriers to desorption from metals were 22% off, mostly too high, which passes, but is no better than guessing one value for all (rev-vdW-DF2 was 30% off, mostly too low, and misses). Without Au and Ag r²SCAN+rVV10's error is 32%, which would miss. The 31 on bare oxides and graphite were 18% off, which passes (rev-vdW-DF2 was 29% off, and misses). The 20 prefactors of desorption were 1.5 decades off, mostly too high, which only just passes, but is no better than guessing one value for all. The 16 free-energy barriers to a first reaction on metals were 26% off, mostly too low, which misses (rev-vdW-DF2 was 26% off, mostly too low, and misses). The 14 free-energy barriers to a layer's decomposition on metals were 51% off, mostly too high, which misses, and is no better than guessing one value for all (rev-vdW-DF2 was 50% off, and misses). The worst was four times too high, in a perfect layer that left its fragments no free site, and 3 more layers gave no value. The 10 chances that a precursor reacts at a collision were 4.2 decades off, too high in 8, which misses, and is no better than guessing one value for all (rev-vdW-DF2 was 4.0 decades off, too high in 8, and misses). About half of those references are our estimates from the dose that saturates a face, whereas the calculation is for its best site. The 12 chances that H₂ or CH₄ reacts at a collision with a metal were 1.6 decades off, too high in 12, which passes (rev-vdW-DF2 was 1.0 decades off, too high in 10, and passes). The 43 full layers' densities were 27% off, which misses. On metals the outcome was right for 42 of 43 molecules that react on heating, and 18 of 27 that leave whole, which misses. Another 5 of its slowest cases hadn't ended. No rate was checked for a precursor of Mo, Ru or Hf, on a native oxide, or for any precursor on a layer.", "definitions": "Energies are electronic ones, in eV, with no zero-point term. A binding energy, a top and a reaction energy count from the surface and the molecule apart, and are negative where they lie lower. A reaction's top is its highest saddle, or what stands in for one, and its products may lie higher still. Its barrier is that top above the whole molecule's bound state, as it's given. No barrier was searched between that state and the gas or a path's start, so the desorption barrier is taken as the binding's size. A reaction's values are those of the site where its path was followed, and its product may lie lower at another. A table of the fastest reaction's rates takes each method's own fastest at each temperature. But on a layer each reaction's way in from the gas was followed too, and gives the top where it's the harder step. A layer's loss counts from the intact layer, with any co-reactant apart. It's that of one of the better-held molecules, so a weaker one may go sooner, and the last ones later. A method that has no value for it is given r²SCAN+rVV10's in the fates. Those and the uptakes are a freshly dosed layer's, before any co-reactant. A star marks what is bound to the surface, and ·H a molecule or ligand that has taken up a hydrogen.", "rates": {"about": "Rates are by transition-state theory, from each named method's energies on r²SCAN+rVV10's structures, with a value for each temperature. The spread is the range of the methods' logarithms. rev-vdW-DF2 and optB88-vdW are close kin, so their agreement shows little. Gases are ideal, with their translation, rigid rotation, symmetry number and spin. Calculated vibrations are r²SCAN+rVV10's harmonic ones, of the whole molecule and of the surface's light atoms that it engages. A small imaginary one counts as real, and any under 50 cm⁻¹ is raised to that. Estimated vibrations come from a rule of ours, which turns a gas's rigid motions into soft vibrations and is fitted to calculated ones, so their prefactors are only typical ones. On 919 calculated states, most of them outside that fit, it misses the free energy's thermal part by 12% on average (about 13-fold in a rate at 280 °C), and by far more with bulky ligands, so it's shifted to match a like calculated state where there is one. For a bulky precursor that is bonded or reacting on an insulator's layer, that shift instead comes from fits of ours to how tightly its structure is held, made on about 4,000 calculated states. With each face left out in turn, they miss those states' thermal part by 5% on average (about threefold in a rate at 250 °C). They're less sure in the most crowded states, and at a top that is no saddle. On a conductor's layer the same fits are used, and are less sure, since they were made on insulators. They're corrected there by half of their mean miss on the clean face, for that precursor or else for others. Every site is taken to cover 0.2 nm², to match the calculated one, to ignore its neighbours and to trap each molecule that strikes it while it's empty. Desorption follows from that by detailed balance. “At once” marks a constant over kT/h, about 10¹³ s⁻¹, where this theory fails and no spread is given. A reaction's rate is how fast an unreacted site is converted for good, if that were its only reaction. A product can fall back until its by-product leaves, or until a further step uses it up, which is assumed to take a second. Only the time that a site spends unreacted is counted, so a rate can exceed that step's. A layer's group that leaves as a molecule counts as lost only once it's in the gas. An H atom that splits off an arriving molecule on a metal is assumed not to return. The rate includes the wait for a molecule, so it can't exceed the collisions, and methods that all reach that limit may still differ on the barrier. Tunnelling, other conformers and a weakly bound molecule's free gliding are left out, so the spread isn't the whole error. These are single steps on an ideal face, and not rates of growth.", "celsius": [150, 250, 350], "pressures_Pa": {"precursor": 10, "inhibitor": 100, "co-reactant": 100}}, "surfaces": {"Cu(111)": {"is": "bare Cu(111)", "work_function_eV": {"r²SCAN+rVV10": 4.93}}, "HfO₂": {"is": "amorphous HfO₂ with 6.7 OH per nm²", "note": "This is one patch of 1.2 nm² of one glass, whose sites differ from each other and from other patches'.", "slab's_band_edges_from_the_vacuum_eV": {"r²SCAN+rVV10": {"highest_filled": -5.69, "lowest_empty": -1.4}, "HSE06-D3(BJ)": {"highest_filled": -6.39, "lowest_empty": -1.07}}}}, "precursor_on_the_clean_surfaces": {"Cu(111)": {"cell": "0.88 nm², 64 atoms before the gas, 4×4 k-points and 510 eV", "doubts": ["Some of these results are doubtful; see the notes after them."], "whole_molecule": {"held_by": "3 bonds between its N and the face's Cu and 3 bonds between its Hf and the face's Cu", "shortest_distances_Å": {"its N to the face's Cu": 2.24, "its Hf to the face's Cu": 3.09}, "its_most_stretched_bond": "Hf–N, by 4%", "bader_charge_of_the_bound_molecule_e": 0.0, "binding_energy_eV": {"r²SCAN+rVV10": -1.37, "rev-vdW-DF2": -0.8, "optB88-vdW": -1.01, "spread": "0.57 eV (42%)"}, "vibrations": "calculated", "desorption": {"log10_prefactor_per_second_at_250_C": 21.4, "log10_rate_constant_per_second": {"r²SCAN+rVV10": [5.9, 8.9, 10.8], "rev-vdW-DF2": [12.6, "at once", "at once"], "optB88-vdW": [10.1, 12.3, "at once"], "spread": [6.7, null, null]}}}, "fastest_reaction_by_r²SCAN+rVV10_at_250_C": {"equation": "HfCp(NMe₂)₃ → C₁₁H₂₂HfN₃* + H*, by C–H scission", "doubts": ["Some of these results are doubtful; see the notes after them."], "sort": "scission of one of its C–H bonds", "lengths_at_its_top_Å": {"C–H, parting": 1.83}, "bader_charge_of_the_gas's_atoms_at_its_end_e": 0.03, "reaction_energy_eV": {"r²SCAN+rVV10": -0.87, "rev-vdW-DF2": -0.5, "optB88-vdW": -0.7, "spread": "0.37 eV (43%)"}, "vibrations": "calculated", "log10_prefactor_per_second_at_250_C": 15.0, "notes_on_the_results": {"doubts": ["By r²SCAN+rVV10 at 250 °C its H could return within a second, so its rate holds only if that H is carried off."]}}, "other_reactions": [{"equation": "HfCp(NMe₂)₃ → Hf(C₅H₅)(NMe₂)₂* + NMe₂*", "doubts": ["Some of these results are doubtful; see the notes after them."], "r²SCAN+rVV10": {"reaction_energy_eV": -1.3}, "notes_on_the_results": {"doubts": ["At 250 °C its product mostly falls back.", "On its path the molecule comes near its periodic image, so the values include that contact."]}}, {"equation": "HfCp(NMe₂)₃ → Hf(NMe₂)₃* + C₅H₅*", "doubts": ["Some of these results are doubtful; see the notes after them."], "r²SCAN+rVV10": {"reaction_energy_eV": -1.75}, "notes_on_the_results": {"doubts": ["Another proposed path, which might be lower, came to nothing in DFT.", "On its path the molecule comes near its periodic image, so the values include that contact.", "Its reaction energy is that of a lower form of the product, to which no way was calculated."]}}], "notes_on_the_results": {"doubts": ["The bound molecule comes within 2.3 Å of its periodic image, so its energy includes that contact."]}}, "HfO₂": {"cell": "1.19 nm², 105 atoms before the gas, 1×1 k-points and 540 eV", "doubts": ["Some of these results are doubtful; see the notes after them."], "whole_molecule": {"held_by": "1 bond between its Hf and the face's O, 1 bond between its N and the face's Hf and 1 hydrogen bond between its N and the face's H", "shortest_distances_Å": {"its Hf to the face's O": 2.12, "its N to the face's Hf": 2.43, "its N to the face's H": 1.7}, "its_most_stretched_bond": "Hf–N, by 14%", "bader_charge_of_the_bound_molecule_e": 0.07, "binding_energy_eV": {"r²SCAN+rVV10": -1.75, "rev-vdW-DF2": -1.42, "optB88-vdW": -1.76, "HSE06-D3(BJ)": -1.78, "ωB97M-V": -1.88, "spread": "0.46 eV (26%)"}, "vibrations": "calculated"}, "fastest_reaction_by_r²SCAN+rVV10_at_250_C": {"equation": "O–H* + HfCp(NMe₂)₃ → O–Hf(C₅H₅)(NMe₂)₂* + HNMe₂", "doubts": ["Some of these results are doubtful; see the notes after them."], "sort": "exchange of its NMe₂ with the face's O–H", "lengths_at_its_top_Å": {"O–H, parting": 1.12, "H–N, forming": 1.45, "Hf–O, forming": 2.11}, "reaction_energy_with_the_by_product_in_the_gas_eV": {"r²SCAN+rVV10": -1.68, "rev-vdW-DF2": -1.4, "optB88-vdW": -1.63, "HSE06-D3(BJ)": -1.87, "ωB97M-V": -1.83, "spread": "0.47 eV (28%)"}, "the_same_with_the_product_settled_to_a_lower_form_which_the_rates_do_not_use_eV": {"r²SCAN+rVV10": -1.89, "rev-vdW-DF2": -1.62, "optB88-vdW": -1.85, "HSE06-D3(BJ)": -2.09, "ωB97M-V": -2.02, "spread": "0.47 eV (25%)"}, "desorption_barrier_of_the_by_product_eV": {"r²SCAN+rVV10": 0.79, "rev-vdW-DF2": 0.63, "optB88-vdW": 0.79, "HSE06-D3(BJ)": 0.6, "ωB97M-V": 0.87, "spread": "0.27 eV (34%)"}, "vibrations": "calculated", "log10_prefactor_per_second_at_250_C": 12.5, "notes_on_the_results": {"doubts": ["Another proposed path, which might be lower, came to nothing in DFT."]}}, "other_reactions": [{"equation": "HfCp(NMe₂)₃ → Hf(C₅H₅)(NMe₂)₂* + NMe₂*", "doubts": ["Some of these results are doubtful; see the notes after them."], "r²SCAN+rVV10": {"reaction_energy_eV": -1.46}, "notes_on_the_results": {"doubts": ["No barrier was found.", "At 250 °C its product mostly falls back.", "On its path the molecule comes near its periodic image, so the values include that contact.", "Its reaction energy is that of a lower form of the product, to which no way was calculated."]}}, {"equation": "O–H* + HfCp(NMe₂)₃ → O–Hf(NMe₂)₃* + CpH", "doubts": ["Some of these results are doubtful; see the notes after them."], "r²SCAN+rVV10": {"reaction_energy_with_the_by_product_in_the_gas_eV": -0.36, "the_same_with_the_product_settled_to_a_lower_form_which_the_rates_do_not_use_eV": -1.19}, "notes_on_the_results": {"doubts": ["On its path the molecule comes near its periodic image, so the values include that contact."]}}], "notes_on_the_results": {"doubts": ["The face has rearranged under the bound molecule, in that 1 of its Hf–O bonds parted. The binding includes that, and no barrier to it was searched for."]}}}, "inhibitor_on_the_clean_surfaces": {"Cu(111)": {"cell": "0.88 nm², 64 atoms before the gas, 4×4 k-points and 510 eV", "whole_molecule": {"held_by": "1 bond between its N and the face's Cu", "shortest_distances_Å": {"its N to the face's Cu": 2.02}, "bader_charge_of_the_bound_molecule_e": 0.04, "binding_energy_eV": {"r²SCAN+rVV10": -0.95, "rev-vdW-DF2": -0.75, "optB88-vdW": -0.8, "spread": "0.20 eV (21%)"}, "vibrations": "calculated", "desorption": {"log10_prefactor_per_second_at_250_C": 16.5, "log10_rate_constant_per_second": {"r²SCAN+rVV10": [6.3, 8.3, 9.6], "rev-vdW-DF2": [8.7, 10.2, 11.2], "optB88-vdW": [8.1, 9.7, 10.8], "spread": [2.4, 1.9, 1.6]}}}, "fastest_reaction_by_r²SCAN+rVV10_at_250_C": {"equation": "triazole → C₂H₂N₃* + H*, by N–H scission", "doubts": ["Some of these results are doubtful; see the notes after them."], "sort": "scission of its N–H bond", "lengths_at_its_top_Å": {"N–H, parting": 1.47}, "bader_charge_of_the_gas's_atoms_at_its_end_e": -0.87, "reaction_energy_eV": {"r²SCAN+rVV10": -1.24, "rev-vdW-DF2": -0.82, "optB88-vdW": -0.85, "spread": "0.42 eV (34%)"}, "vibrations": "calculated", "log10_prefactor_per_second_at_250_C": 13.0, "notes_on_the_results": {"doubts": ["By r²SCAN+rVV10 at 250 °C its H could return within a second, so its rate holds only if that H is carried off."]}}, "other_reactions": [{"equation": "triazole → C₂H₂N₃* + H*, by C–H scission", "r²SCAN+rVV10": {"reaction_energy_eV": -0.9}}, {"equation": "triazole → C₂H₃N₃*, with its ring open", "doubts": ["Some of these results are doubtful; see the notes after them."], "r²SCAN+rVV10": {"reaction_energy_eV": -1.31}, "notes_on_the_results": {"doubts": ["Its reaction energy is that of a lower form of the product, to which no way was calculated."]}}]}, "HfO₂": {"cell": "1.19 nm², 105 atoms before the gas, 1×1 k-points and 540 eV", "whole_molecule": {"held_by": "1 bond between its N and the face's Hf and 1 hydrogen bond between its H and the face's O", "shortest_distances_Å": {"its N to the face's Hf": 2.46, "its H to the face's O": 2.23}, "bader_charge_of_the_bound_molecule_e": 0.03, "binding_energy_eV": {"rev-vdW-DF2": -1.31, "optB88-vdW": -1.49, "HSE06-D3(BJ)": -1.51, "ωB97M-V": -1.6}, "vibrations": "calculated", "desorption": {"log10_prefactor_per_second_at_250_C": 17.3, "log10_rate_constant_per_second": {"r²SCAN+rVV10": [0.7, 3.9, 6.1], "rev-vdW-DF2": [3.1, 5.8, 7.7], "optB88-vdW": [0.9, 4.1, 6.2], "HSE06-D3(BJ)": [0.6, 3.8, 6.0], "ωB97M-V": [-0.3, 3.1, 5.3], "spread": [3.4, 2.7, 2.4]}}}, "fastest_reaction_by_r²SCAN+rVV10_at_250_C": {"equation": "OH* + triazole → C₂H₂N₃* + H₂O", "sort": "condensation of its N–H with the face's O–H group", "lengths_at_its_top_Å": {"N–H, parting": 1.32, "H–O, forming": 1.18, "Hf–N, forming": 2.34}, "desorption_barrier_of_the_by_product_eV": {"r²SCAN+rVV10": 0.79, "rev-vdW-DF2": 0.64, "optB88-vdW": 0.7, "HSE06-D3(BJ)": 0.67, "ωB97M-V": 0.78, "spread": "0.15 eV (19%)"}, "vibrations": "calculated", "log10_prefactor_per_second_at_250_C": 12.8, "notes_on_the_results": {"doubts": ["A path with a saddle 0.14 eV lower was passed over, for its poorer product or its other stages."]}}, "other_reactions": [{"equation": "triazole → C₂H₂N₃* + H*, by N–H scission", "r²SCAN+rVV10": {"reaction_energy_eV": -1.15}, "notes_on_the_results": {"doubts": ["At 250 °C its product mostly falls back."]}}]}}, "inhibitor_layers": {"Cu(111)": {"form": "a layer of C₂H₂N₃ from triazole, held by N–Cu bonds (triazole → C₂H₂N₃* + ½ H₂)", "molecules_in_the_cell": 8, "molecules_per_nm2": 5.4, "height_Å": 3.9, "bonds_to_the_face": {"N–Cu": {"for_each_molecule": 2.4, "mean_Å": 2.02}}, "share_of_the_face_hidden_from_above": 0.95, "widest_opening_from_above_Å": 0.9, "energy_of_adding_the_first_eV": {"r²SCAN+rVV10": -0.91, "rev-vdW-DF2": -0.66, "optB88-vdW": -0.74, "spread": "0.25 eV (27%)"}, "loss_by_H₂O": {"equation": "C₂H₂N₃* + H₂O → triazole + OH*", "doubts": ["An estimate of a top's vibrations is raised by 0.13 eV at 500 K, which is the median excess of the calculated ones in like losses.", "Some of these results are doubtful; see the notes after them."], "vibrations": "calculated and estimated", "notes_on_the_results": {"doubts": ["A constrained structure stands in for its transition state, so its rate is rough.", "This is of H₂O's binding. The face has rearranged under the bound molecule, in that 2 of its Cu–N bonds parted. The binding includes that, and no barrier to it was searched for.", "The layer is crowded, in that its weakest molecule gains 0.3 eV less than a lone one in r²SCAN+rVV10. Any one molecule's loss can relieve that, so a fast loss may only thin the layer."]}}}}, "precursor_on_a_full_layer": {"Cu(111)": {"cell": "1.48 nm², with 164 atoms in the slab and its layer, 2×2 k-points and a cutoff of 510 eV", "not_searched": ["The clean face's reaction HfCp(NMe₂)₃ → Hf(NMe₂)₃* + C₅H₅* wasn't searched here."], "whole_molecule": {"held_by": "bonding of its Hf to an inhibitor's N", "shortest_distances_Å": {"its Hf to an inhibitor's N": 2.4}, "height_of_its_Hf_above_the_undisturbed_layer's_highest_heavy_atom_Å": 2.4, "bader_charge_of_the_bound_molecule_e": 0.59, "binding_energy_eV": {"r²SCAN+rVV10": -1.32, "rev-vdW-DF2": -1.19, "optB88-vdW": -1.56, "spread": "0.37 eV (28%)"}, "vibrations": "estimated", "desorption": {"log10_prefactor_per_second_at_250_C": 21.1, "log10_rate_constant_per_second": {"r²SCAN+rVV10": [6.0, 8.9, 10.8], "rev-vdW-DF2": [7.5, 10.1, 11.9], "optB88-vdW": [3.1, 6.5, 8.9], "spread": [3.6, 3.0]}}}, "fastest_reaction_by_r²SCAN+rVV10_at_250_C": {"equation": "HfCp(NMe₂)₃ → C₁₁H₂₂HfN₃* + H*, by C–H scission", "doubts": ["Some of these results are doubtful; see the notes after them."], "sort": "scission of one of its C–H bonds", "lengths_at_its_top_Å": {"C–H, parting": 1.59}, "reaction_energy_eV": {"rev-vdW-DF2": -1.28, "optB88-vdW": -1.61}, "vibrations": "estimated", "log10_prefactor_per_second_at_250_C": 11.7, "notes_on_the_results": {"doubts": ["Its saddle wasn't followed down to the reactants and the products.", "The search moved inhibitors by up to 1.8 Å across the face, and the energies include that. No barrier to those moves was calculated, so the layer may block more than this shows."]}}, "other_reactions": [{"equation": "HfCp(NMe₂)₃ → Hf(C₅H₅)(NMe₂)₂* + NMe₂*", "doubts": ["Some of these results are doubtful; see the notes after them."], "r²SCAN+rVV10": {"reaction_energy_eV": -0.97}, "notes_on_the_results": {"doubts": ["Its saddle wasn't followed down to the reactants and the products.", "The search moved inhibitors by up to 2.8 Å across the face, and the energies include that. No barrier to those moves was calculated, so the layer may block more than this shows."]}}]}, "HfO₂": {"note": "These take the layer as given, though r²SCAN+rVV10 doesn't show it to stay at 250 or 350 °C.", "cell": "1.19 nm², with 130 atoms in the slab and its layer, 1×1 k-points and a cutoff of 540 eV", "not_searched": ["The clean face's reaction O–H* + HfCp(NMe₂)₃ → O–Hf(NMe₂)₃* + CpH wasn't searched here.", "The clean face's reaction HfCp(NMe₂)₃ → Hf(C₅H₅)(NMe₂)₂* + NMe₂* wasn't searched here."], "whole_molecule": {"held_by": "bonding of its Hf to an inhibitor's N", "shortest_distances_Å": {"its Hf to an inhibitor's N": 2.68}, "height_of_its_Hf_above_the_undisturbed_layer's_highest_heavy_atom_Å": 1.6, "bader_charge_of_the_bound_molecule_e": 0.03, "binding_energy_eV": {"r²SCAN+rVV10": -1.0, "rev-vdW-DF2": -0.8, "optB88-vdW": -1.18, "HSE06-D3(BJ)": -0.96, "ωB97M-V": -1.15, "spread": "0.38 eV (38%)"}, "vibrations": "estimated", "desorption": {"log10_prefactor_per_second_at_250_C": 20.6, "log10_rate_constant_per_second": {"r²SCAN+rVV10": [9.9, 12.0, "at once"], "rev-vdW-DF2": [12.2, "at once", "at once"], "optB88-vdW": [7.8, 10.2, 11.9], "HSE06-D3(BJ)": [10.4, 12.3, "at once"], "ωB97M-V": [8.1, 10.5, 12.1], "spread": [null, null]}}}, "fastest_reaction_by_r²SCAN+rVV10_at_250_C": {"equation": "[C₂H₂N₃]* + HfCp(NMe₂)₃ → NMe₂* + [C₂H₂N₃]Hf(C₅H₅)(NMe₂)₂*, where the inhibitor's group is in square brackets", "doubts": ["Some of these results are doubtful; see the notes after them."], "sort": "an attack at the N that anchors the inhibitor, with a ligand going to the face's Hf", "lengths_at_its_top_Å": {"Hf–N, parting": 2.79, "Hf–N, forming": 2.38, "N–Hf, forming": 2.63}, "reaction_energy_eV": {"r²SCAN+rVV10": -0.53, "rev-vdW-DF2": -0.33, "optB88-vdW": -0.73, "HSE06-D3(BJ)": -0.57, "ωB97M-V": -0.65, "spread": "0.40 eV (75%)"}, "vibrations": "calculated and estimated", "log10_prefactor_per_second_at_250_C": 10.1, "notes_on_the_results": {"doubts": ["Its saddle wasn't followed down to the reactants and the products."]}}}}, "precursor_on_a_layer_with_one_molecule_missing": {"Cu(111)": {"cell": "1.48 nm², with 157 atoms in the slab and its layer, 2×2 k-points and a cutoff of 510 eV", "doubts": ["Some of these results are doubtful; see the notes after them."], "not_searched": ["No further reaction was searched, since in the learned potential the precursor reacts freely with the face itself."], "whole_molecule": {"held_by": "bonding of its Hf to an inhibitor's N", "shortest_distances_Å": {"its Hf to an inhibitor's N": 2.39}, "height_of_its_Hf_above_the_undisturbed_layer's_highest_heavy_atom_Å": 2.5, "bader_charge_of_the_bound_molecule_e": 0.64, "binding_energy_eV": {"r²SCAN+rVV10": -1.25, "rev-vdW-DF2": -1.13, "optB88-vdW": -1.46, "spread": "0.33 eV (26%)"}, "vibrations": "estimated", "desorption": {"log10_prefactor_per_second_at_250_C": 20.4, "log10_rate_constant_per_second": {"r²SCAN+rVV10": [6.1, 8.8, 10.7], "rev-vdW-DF2": [7.6, 10.1, 11.7], "optB88-vdW": [3.6, 6.9, 9.0], "spread": [4.0, 3.2, 2.7]}}}, "fastest_reaction_by_r²SCAN+rVV10_at_250_C": {"equation": "HfCp(NMe₂)₃ → C₁₁H₂₂HfN₃* + H*, by C–H scission", "doubts": ["Some of these results are doubtful; see the notes after them."], "sort": "scission of one of its C–H bonds", "lengths_at_its_top_Å": {"C–H, parting": 1.57}, "reaction_energy_eV": {"r²SCAN+rVV10": -1.47, "rev-vdW-DF2": -1.11, "optB88-vdW": -1.41, "spread": "0.36 eV (24%)"}, "vibrations": "estimated", "log10_prefactor_per_second_at_250_C": 12.5, "notes_on_the_results": {"doubts": ["By r²SCAN+rVV10 at 250 °C its H could return within a second, so its rate holds only if that H is carried off.", "The search moved inhibitors by up to 2.4 Å across the face, and the energies include that. No barrier to those moves was calculated, so the layer may block more than this shows."]}}, "notes_on_the_results": {"doubts": ["The search moved inhibitors by up to 1.7 Å across the face, and the energies include that. No barrier to those moves was calculated, so the layer may block more than this shows."]}}, "HfO₂": {"note": "These take the layer as given, though r²SCAN+rVV10 doesn't show it to stay at 250 or 350 °C.", "cell": "1.19 nm², with 125 atoms in the slab and its layer, 1×1 k-points and a cutoff of 540 eV", "not_searched": ["The clean face's reaction O–H* + HfCp(NMe₂)₃ → O–Hf(NMe₂)₃* + CpH wasn't searched here.", "The clean face's reaction HfCp(NMe₂)₃ → Hf(C₅H₅)(NMe₂)₂* + NMe₂* wasn't searched here."], "whole_molecule": {"held_by": "no bond or hydrogen bond, going by distances", "shortest_distances_Å": {"its C to the face's H": 2.23}, "height_of_its_Hf_above_the_undisturbed_layer's_highest_heavy_atom_Å": 1.8, "bader_charge_of_the_bound_molecule_e": 0.03, "binding_energy_eV": {"r²SCAN+rVV10": -1.0, "rev-vdW-DF2": -0.87, "optB88-vdW": -1.22, "HSE06-D3(BJ)": -1.13, "ωB97M-V": -1.1, "spread": "0.35 eV (35%)"}, "vibrations": "estimated", "desorption": {"log10_prefactor_per_second_at_250_C": 19.1, "log10_rate_constant_per_second": {"r²SCAN+rVV10": [8.5, 10.5, 11.9], "rev-vdW-DF2": [10.1, 11.8, 13.0], "optB88-vdW": [5.9, 8.5, 10.2], "HSE06-D3(BJ)": [7.0, 9.3, 10.9], "ωB97M-V": [7.4, 9.6, 11.1], "spread": [4.2, 3.3, 2.8]}}}, "other_reactions": [{"equation": "[C₂H₂N₃]* + HfCp(NMe₂)₃ → NMe₂* + [C₂H₂N₃]Hf(C₅H₅)(NMe₂)₂*, where the inhibitor's group is in square brackets", "doubts": ["Some of these results are doubtful; see the notes after them."], "r²SCAN+rVV10": {"reaction_energy_eV": -0.76}, "notes_on_the_results": {"doubts": ["Its saddle wasn't followed down to the reactants and the products.", "Other bonds changed too, or an inhibitor was pushed up, and the energies include that."]}}]}}, "comparison": {"about": "These are calculated steps on ideal slabs, and no forecast of whether or where a film grows, even where the methods agree. A rule that we built on such steps called 22 of 50 published cases of selective deposition rightly (44%), where always saying “no selectivity” gets 25. What follows comes from the same states as the rates above. The precursor's uptake is how often an empty site gains it for at least a second. Where the bound molecule stays that long, every collision is assumed to count, less any that a calculated saddle before that state turns back. Otherwise it's the collisions times the chance of its likeliest reaction that leaves its central atom there. It has a range where a product can fall back or carry that atom off, or where the whole molecule, if it ignored its neighbours, would fill most sites but leaves within a second, as the further step that uses that state up takes a second or no time. Where r²SCAN+rVV10 has a by-product leave within that second, its calculated exit is the further step, and gives no range. By our own criterion the inhibitor stays where a lone molecule takes the layer's form within 100 s at 100 Pa, and then can't return to the gas within a second. A form that loses an H to a metal, or an acidic one to a bare metallic nitride's N or a metal's adsorbed O (whose hop to the metal is assumed), stays instead unless it's over 0.2 eV uphill in free energy, with that H adsorbed or gone as H₂ at 0.1 Pa, and always where we lack the H's energy. The layer is then taken to be complete, unless heat removes one of its molecules, or takes one over the top of a scission on a metal (other than a β hydrogen's), within a second, which may only thin it, and the precursor then has no rate. Nor has it where a form that wouldn't last crosses such a top, or loses one of two fragments other than H, sooner than it returns to the gas. Otherwise, where no form stays the surface is taken to be clean, though a few molecules may still break there, and where only another form does, whose layer wasn't calculated, the precursor has no rate. A layer is full by our own cut-off on what a further molecule gains, and a missing molecule's site is as it was before the inhibitor came. Further bonds, cross-links and reactions of a molecule's leftover ligands are left out, and only a few sorts of loss were searched. A form that has given off a by-product is assumed not to return, though on a hydroxylated oxide it might, by taking a neighbouring OH's proton.", "the_inhibitor's_fate": {"Cu(111)": {"note": "These leave out its decomposition, which has no calculated rate.", "r²SCAN+rVV10": ["stays unless it decomposes", "stays unless it decomposes", "stays unless it decomposes"], "rev-vdW-DF2": ["stays but may not fill its layer", "stays but may not fill its layer", "stays but may not fill its layer"], "optB88-vdW": ["stays unless it decomposes", "stays but may not fill its layer", "stays but may not fill its layer"]}, "HfO₂": {"r²SCAN+rVV10": ["stays", "thins or decomposes", "thins or decomposes"], "rev-vdW-DF2": ["thins or decomposes", "thins or decomposes", "thins or decomposes"], "optB88-vdW": ["stays", "thins or decomposes", "thins or decomposes"], "HSE06-D3(BJ)": ["stays", "thins or decomposes", "thins or decomposes"], "ωB97M-V": ["stays", "stays", "thins or decomposes"]}}, "log10_of_the_precursor's_uptake_on_Cu(111)_over_that_on_HfO₂": {"without the inhibitor": {"r²SCAN+rVV10": [0.0, -0.1, -0.8], "rev-vdW-DF2": [-1.6, -2.5, -2.8], "optB88-vdW": [-0.1, -0.8, -1.6], "spread": [1.6, 2.4, 2.0]}}, "at_250_C": {"the inhibitor": "By r²SCAN+rVV10, on Cu(111) the inhibitor stays unless it decomposes, and on HfO₂ it thins or decomposes. On Cu(111) the layer's form lasts only if the H that it loses is carried off. On Cu(111) H₂O removes a better-held molecule of the layer in very roughly 10^-1 s (C₂H₂N₃* + H₂O → triazole + OH*, +0.6 eV), which may only thin it, as it's crowded. What that leaves can differ from the calculated gap. On Cu(111) no rate is given for the layer's loss by heat. On HfO₂ heat removes a better-held molecule of the layer in about 10^-1 s (C₂H₂N₃* + H* → triazole, +2.0 eV), which may only thin it, as it's crowded. What that leaves can differ from the calculated gap. By ωB97M-V, on HfO₂ it stays.", "without the inhibitor": "By r²SCAN+rVV10, on Cu(111) the precursor is taken up by reacting (HfCp(NMe₂)₃ → C₁₁H₂₂HfN₃* + H*, by C–H scission), at about 10^4 s⁻¹. On Cu(111) that holds only if the H that it loses doesn't return, which is unlikely unless it reacts further, as the step is uphill in free energy even with that H gone as H₂. On HfO₂ the precursor is taken up by reacting (O–H* + HfCp(NMe₂)₃ → O–Hf(C₅H₅)(NMe₂)₂* + HNMe₂), at about 10^4 s⁻¹. Its calculated uptake is within tenfold on the two by r²SCAN+rVV10 and optB88-vdW, but at least tenfold faster on HfO₂ by rev-vdW-DF2. It's over 1 s⁻¹ on both by all 3 methods."}}, "run_times": {"about": "Measured hours of all the calculations that this pair draws on, most of which other records share. A card is a GPU.", "programs": ["dft", "dft", "PET-MAD-S 1.6.0", "dft-python", "simple-dftd3 1.7"], "r²SCAN+rVV10": {"core_hours": 2511.33, "card_hours": 0.13}, "rev-vdW-DF2": {"core_hours": 267.11}, "optB88-vdW": {"core_hours": 232.0}, "HSE06-D3(BJ)": {"core_hours": 180.67, "card_hours": 0.1}, "ωB97M-V": {"core_hours": 552.82, "card_hours": 0.23}, "searches, and other runs": {"core_hours": 951.3, "card_hours": 0.41}}}